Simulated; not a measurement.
{"formula": "Y3AuIn3Ge2", "space_group": "P-62m", "property": "electric field gradients and quadrupole couplings", "method": {"name": "r²SCAN", "program": "dft", "known_error": "These runs use's own PAW data, which differ from the ground state's."}, "notes": ["The gradients are for atoms at rest. Vzz is the tensor's principal value of largest size. A coupling is the size of eQVzz/h, for the isotope's tabulated quadrupole moment Q (Stone, IAEA, INDC(NDS)-0833, 2021).", "Spin–orbit coupling is left out, which can move the gradients at and beside Au and In. In our tests it moved some heavy elements' by next to nothing, and Bi's in Bi₂Se₃ by over half."], "caution": "Some of these results are doubtful; see the notes after them.", "values": {"sites": {"Y": {"Vzz_1e21_V_per_m2": 0.91, "asymmetry": 0.2}, "Au": {"Vzz_1e21_V_per_m2": -7.2, "asymmetry": 0.0, "Vzz_axis": "along c", "isotope": "197Au", "quadrupole_coupling_size_MHz": 95.2, "highest_NQR_line_MHz": 47.6}, "In": {"Vzz_1e21_V_per_m2": -6.2, "asymmetry": 0.37, "isotope": "115In", "quadrupole_coupling_size_MHz": 116, "highest_NQR_line_MHz": 19.1}, "Ge": {"Vzz_1e21_V_per_m2": -10.8, "asymmetry": 0.0, "isotope": "73Ge", "quadrupole_coupling_size_MHz": 51.4, "highest_NQR_line_MHz": 8.57}}}, "structure": {"cell": {"a": 7.407, "c": 4.326}, "sites": [["Y", "3f", 0.4074, 0, 0], ["Au", "1a", 0, 0, 0], ["In", "3g", 0.7506, 0, 0.5], ["Ge", "2d", "1/3", "2/3", 0.5]], "relaxed_in": "r²SCAN", "starting_structure": "a calculated one from the Alexandria database"}, "ground_state": {"method": "r²SCAN", "program": "dft", "energy_above_hull_meV_per_atom": 47, "magnetic_order": "none"}, "notes_on_the_results": {"notes": ["By Löwdin's projections in the DFT code, Au's d orbitals hold 9.57 electrons, and dxy + dx²−y² − (dxz + dyz)/2 − dz² is 0.00, with z along the axis of Vzz. These counts move charge from anions to cations, so they compare only between sites with like neighbours, and to about 0.03 electron. A positive imbalance makes Vzz more positive, but uneven p orbitals, which aren't counted, often outweigh it.", "The gradient at Au is less sure than the known error says. Those of linear gold(I) were 11 to 38% too small, and those of square-planar gold(III) up to 1.9 mm/s off, most of all where the measured one is near zero.", "At Y, In and Ge, a coarser mesh of k-points may change the gradient by up to a quarter, or by 0.04 × 10²¹ V/m² where it is small."]}, "run_times": {"this_property": ["r²SCAN single point with electric field gradients (9 atoms, 2,299 k-points): 99 s on 4 vCPUs (Intel Xeon).", "r²SCAN single point with electric field gradients on a coarser k-mesh as a check (9 atoms, 1,215 k-points): 58 s on 4 vCPUs (Intel Xeon).", "r²SCAN single point (9 atoms, 588 k-points): 31 s on 4 vCPUs (AMD EPYC).", "Together these used 13 vCPU-minutes."]}}